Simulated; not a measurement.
{"formula": "PdAu2Bi", "space_group": "P4/mmm", "property": "relaxed structure and formation energy", "method": {"name": "r²SCAN", "program": "dft", "known_error": "On compounds other than oxides and halides in our tests, it missed measured formation enthalpies by 0.06 eV per atom and volumes by 1.6% on average. Its competing phases and elements may have used any of our builds. Put on one zero, their energies agreed within 0.13 meV per atom in nine of ten, but about one magnetic run in fifty ended in another state."}, "notes": ["A learned potential took the relaxation's first steps, and DFT finished it. No distortion of lower symmetry was looked for, except any that an order of spins or orbitals brings, so the crystal may be unstable against one.", "The values with spin–orbit coupling rest on a further run, with no atom moved. All the others leave it out. In our tests on four compounds of Pb, formation energies lay 0.12 eV per atom below measured enthalpies on average without the coupling, and 0.03 below with it.", "The hull is built from a list of measured and predicted phases of these elements, in the same method. Most of those were relaxed by a learned potential and then loosely by DFT, which in a few left the potential's cell as it was.", "In our tests the cohesive energies of 22 transition metals missed by 0.4 eV per atom on average, and a compound carries its elements' errors in proportion.", "Without spin–orbit coupling, which lowers free atoms of Tl, Pb, Bi and Po, the cohesive energy is too high.", "The states at the Fermi level are averaged over about 0.1 eV.", "The formation energy is relative to fcc Pd (ferromagnetic in r²SCAN, unlike the real metal; the moments lower that metal by about 10 meV per Pd atom), fcc Au and rhombohedral Bi.", "Our list of phases has no other structure of this formula, so none was compared."], "structure": {"cell": {"a": 3.719, "c": 5.702}, "sites": [["Pd", "1a", 0, 0, 0], ["Au", "2h", 0.5, 0.5, 0.2354], ["Bi", "1b", 0, 0, 0.5]], "relaxed_in": "r²SCAN", "before_relaxation": {"source": "a calculated one from the Alexandria database", "space_group": "P4/mmm", "cell": {"a": 3.748, "c": 5.756}, "sites": [["Pd", "1a", 0, 0, 0], ["Au", "2h", 0.5, 0.5, 0.2359], ["Bi", "1b", 0, 0, 0.5]]}}, "values": {"formation_energy_eV_per_atom": -0.02, "energy_above_hull_meV_per_atom": 129, "cohesive_energy_eV_per_atom": 3.33, "band_gap_eV": 0.0, "states_at_fermi_level_per_eV_per_atom": 0.36, "unenhanced_sommerfeld_coefficient_mJ_per_K2_per_mol_of_atoms": 0.84, "density_g_per_cm3": 14.94, "volume_Å3_per_atom": 19.71, "magnetic_order": "none", "formation_energy_with_spin_orbit_eV_per_atom": 0.03, "band_gap_with_spin_orbit_eV": 0.0, "states_at_fermi_level_with_spin_orbit_per_eV_per_atom": 0.39, "dimensions_of_bonding": 3, "is_polar": false, "nearest_neighbours_Å": {"Au–Au": 2.68, "Pd–Bi": 2.85}, "neighbours": {"Pd": "2 Bi at 2.85 Å and 8 Au at 2.95 Å", "Au": "2 Au at 2.68 and 3.02 Å, 4 Pd at 2.95 Å and 4 Bi at 3.03 Å", "Bi": "2 Pd at 2.85 Å and 8 Au at 3.03 Å"}, "shortest_distances_of_other_pairs_Å": {"Pd–Pd": 3.72, "Bi–Bi": 3.72}, "lowest_mixture_of_other_formulas": [{"formula": "PdBi", "space_group": "P6_3/mmc", "share_of_atoms": 0.5, "formation_energy_eV_per_atom": -0.298, "structure_is_from": "the Materials Project"}, {"formula": "Au", "share_of_atoms": 0.5}], "energy_above_that_mixture_meV_per_atom": 129}, "notes_on_the_results": {"notes": ["No lower state came from starting with parallel or opposed spins."]}, "run_times": {"relaxation_and_ground_state": ["The learned potential PET-MAD, first guess at the structure, which DFT may not use (4 atoms): 10 s on 4 vCPUs (AMD EPYC).", "r²SCAN single point, 12 runs: from 3 s (4 atoms, 108 k-points, spin-polarised) to 9 s (8 atoms, 250 k-points, spin-polarised, light settings) on 4 vCPUs (AMD EPYC), summing to 62 s.", "r²SCAN relaxation (4 atoms, 490 k-points, 6 steps): 6 s on 4 vCPUs (AMD EPYC).", "r²SCAN relaxation (4 atoms, 2,592 k-points, 6 steps): 12 s on 16 vCPUs (AMD EPYC).", "r²SCAN single point with band energies (4 atoms, 576 k-points, bands at 260 k-points): 9 s on 4 vCPUs (AMD EPYC).", "r²SCAN single point with density of states (4 atoms, 1,728 k-points): 10 s on 4 vCPUs (AMD EPYC).", "r²SCAN+SOC single point with density of states (4 atoms, 1,728 k-points): 14 s on 16 vCPUs (AMD EPYC).", "Together these used 13 vCPU-minutes."]}}